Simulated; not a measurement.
{"subject": "Diffusion of Li along the Σ7 (21-30)[0001] symmetric tilt boundary of Ru (hcp)", "series": ["Solutes and the host's own atoms diffusing along the Σ7 (21-30)[0001] symmetric tilt boundary of Ru (hcp), in which the moving element changes", "Diffusion of Li along grain boundaries of Ru (hcp), in which the boundary changes", "Diffusion of Li along the Σ7 (21-30)[0001] symmetric tilt boundary of metals, in which the host changes"], "method": "Plane-wave PAW r²SCAN, at a cutoff of 450 eV, with no spin–orbit coupling, zero-point energy, tunnelling or entropy. The periodic cell has 108 sites and one defect, 8.3 Å from its images. Its size is fixed, as are the atoms at its second boundary, 12.2 Å away. The perfect crystal's cell has 96 sites, and meshes that are about as dense. A learned potential proposed the defect's forms and the hops between them, some of several atoms at once, within about 4.5 Å of the boundary. An optimiser of ours then relaxed on r²SCAN's forces the forms that might be lowest, and the forms and saddles of the lowest routes, aiming at 0.03 eV/Å, on 6 k-points and with a Gaussian smearing of 0.25 eV. Those runs had no spin. It passed by those of the host's hops that the potential, corrected by the case's DFT results, put about 0.3 eV or more under their route's top. For some lesser hop it found only a path that stays under the route's top, and no saddle. Hops in which atoms pass from site to site in a ring round the cell were left out. Each relaxed hop was traced from end to end, in steps that move no atom by more than about 1 Å, so a short one may have no points but its ends and its top. No frequencies were calculated. Each energy is a single point on 39 k-points, with a search for lower electronic states, extrapolated from a smearing of 0.15 eV. There the program solves a few k-points and interpolates to the rest, and the search's trials take a coarser mesh. The other methods are such single points on r²SCAN's deciding structures, on 39 k-points, scaled to their own volume of Ru: PBEsol (360 eV, lengths × 0.9954) and RPBE (360 eV, lengths × 1.0116). Lengths, charges and moments are r²SCAN's. A route is a chain of hops that carries Li on without end, at least partly along the named direction, and its migration barrier is its highest point over that defect's lowest form. A guest and its vacancy or extra atom travel together, within about half the cell's width, so routes on which they part are left out. Each activation energy counts from the lowest state in its own cell, so where the boundary binds the mover it can have a higher one than the crystal and still carry more. An activation energy adds the cost of forming that defect from the lowest state of Li in the same cell, with the host's atoms taken from or given to the perfect crystal.", "known_errors": "In random cases without a gap, a second search, twice as hard and on another potential, changed the easiest direction's value by 0.03 eV on average (2% of the mean value), and by over 0.1 eV in 4 of 32, and the other direction's by 0.02 eV on average (1% of the mean value), and by over 0.1 eV in 3 of 32. In tests, mostly of metals' grain boundaries, a new search in a cell of about twice the area changed the easiest direction's value by 0.15 eV on average (8% of the mean value), and by over 0.1 eV in 7 of 12, and the other direction's by 0.13 eV on average (6% of the mean value), and by over 0.1 eV in 3 of 11. One ordered boundary or interface at 0 K isn't a real one, which is more disordered and has many routes.", "lab_check": "This sort missed its lab check, of activation energies in metals. Differences between guests in one metal were off by 0.41 eV, or 148% of their measured size. Differences between metals' self-diffusion were off by 0.50 eV, or 54% of their measured size. Most guests' measurements are of the triple product, which includes segregation, and were compared with the route's top over the guest in the perfect crystal. The median of three of our higher-energy boundaries stood for a polycrystal. Each was taken in its easiest direction, though a real polycrystal needs the harder ones too.", "clean_boundary": {"method": "r²SCAN", "crystal": "hcp", "sigma": 7, "disorientation_deg": 21.79, "energy_J_m2": 1.841, "excess_volume_A": 0.29, "work_of_separation_J_m2": 5.22, "roomiest_hole_radius_A": 2.02, "roomiest_hole_radius_in_the_bulk_A": 1.89, "repeat_in_coincidence_cells": 1, "found_by": "A search of 1,330 trials on interatomic potentials, ranked by the learned PET-MAD, varied the grains' slide, the boundary's number of atoms and its repeat, at the crystal's composition. r²SCAN relaxed the lowest candidates, and this is the lowest of those that ended soundly, or the simplest that ties with it."}, "in_the_perfect_crystal": [{"defect": "Li on a site", "searched": {"PET-MAD": {"starts": 5, "forms": 1}, "r²SCAN": {"forms": 1}}, "forms": [{"form": "A", "Li": {"neighbours_A": {"Ru": [2.65, 2.65, 2.65, 2.65, 2.65, 2.65, 2.71, 2.71, 2.71, 2.71, 2.71, 2.72]}, "next_atom_beyond_those_A": 3.77, "Voronoi_volume_A3": 13.6, "from_the_nearest_Ru_site_A": 0.0, "Bader_charge_e": 0.83}, "over_the_lowest_form_eV": {"r²SCAN": 0.0}}], "lowest_form_over_the_lowest_state_of_Li_here_eV": {"r²SCAN": 0.0, "PBEsol": 0.0, "RPBE": 0.0}}, {"defect": "Li in place of Ru, with one Ru vacancy", "searched": {"PET-MAD": {"starts": 40, "forms": 9, "paths": 34}, "r²SCAN": {"forms": 8, "paths": 2, "further_tops_looked_at": 3}}, "forms": [{"form": "A", "Li": {"neighbours_A": {"Ru": [2.62, 2.62, 2.67, 2.67, 2.67, 2.7, 2.7, 2.7, 2.7, 2.75, 2.75]}, "next_atom_beyond_those_A": 3.71, "Voronoi_volume_A3": 14.9, "from_the_nearest_Ru_site_A": 0.07, "Bader_charge_e": 0.83}, "emptiest_Ru_site_before_it_was_emptied": {"neighbours_A": {"Ru": [2.64, 2.64, 2.64, 2.64, 2.64, 2.64, 2.7, 2.7, 2.7, 2.7, 2.7, 2.7]}, "next_atom_beyond_those_A": 3.78, "Voronoi_volume_A3": 13.5}, "nearest_atom_to_that_site_now_A": 2.57, "Li_to_that_A": 2.57, "over_the_lowest_form_eV": {"r²SCAN": 0.0}}, {"form": "B", "Li": {"neighbours_A": {"Ru": [2.64, 2.64, 2.64, 2.64, 2.67, 2.67, 2.69, 2.71, 2.73, 2.74, 2.79]}, "next_atom_beyond_those_A": 3.71, "Voronoi_volume_A3": 14.9, "from_the_nearest_Ru_site_A": 0.06, "Bader_charge_e": 0.83}, "emptiest_Ru_site_before_it_was_emptied": {"neighbours_A": {"Ru": [2.64, 2.64, 2.64, 2.64, 2.64, 2.64, 2.7, 2.7, 2.7, 2.7, 2.7, 2.7]}, "next_atom_beyond_those_A": 3.78, "Voronoi_volume_A3": 13.5}, "nearest_atom_to_that_site_now_A": 2.6, "Li_to_that_A": 2.65, "over_the_lowest_form_eV": {"r²SCAN": 0.06}}, {"form": "C", "Li": {"neighbours_A": {"Ru": [2.65, 2.65, 2.65, 2.65, 2.66, 2.66, 2.7, 2.7, 2.72, 2.72, 2.72, 2.72]}, "next_atom_beyond_those_A": 3.76, "Voronoi_volume_A3": 13.6, "from_the_nearest_Ru_site_A": 0.02, "Bader_charge_e": 0.83}, "emptiest_Ru_site_before_it_was_emptied": {"neighbours_A": {"Ru": [2.64, 2.64, 2.64, 2.64, 2.64, 2.64, 2.7, 2.7, 2.7, 2.7, 2.7, 2.7]}, "next_atom_beyond_those_A": 3.78, "Voronoi_volume_A3": 13.5}, "nearest_atom_to_that_site_now_A": 2.61, "Li_to_that_A": 4.7, "over_the_lowest_form_eV": {"r²SCAN": 0.1}}], "lowest_form_over_the_lowest_state_of_Li_here_eV": {"r²SCAN": 2.66, "PBEsol": 2.86, "RPBE": 2.48}, "main_hops": [{"hop": 1, "between_forms": ["A", "A"], "atoms_that_move_A": [["Li", 2.5]], "Li_at_the_top": {"neighbours_A": {"Ru": [2.41, 2.42, 2.42, 2.42]}, "next_atom_beyond_those_A": 2.97, "Voronoi_volume_A3": 17.0, "Bader_charge_e": 0.84}, "top_over_its_two_ends_eV": {"r²SCAN": [0.62, 0.62]}, "top_over_the_lowest_form_eV": {"r²SCAN": 0.62}}, {"hop": 2, "between_forms": ["A", "B"], "atoms_that_move_A": [["Ru", 2.64]], "Ru_at_the_top": {"neighbours_A": {"Li": [2.4], "Ru": [2.4, 2.47, 2.5]}, "next_atom_beyond_those_A": 2.84, "Voronoi_volume_A3": 17.1, "Bader_charge_e": -0.05}, "top_over_its_two_ends_eV": {"r²SCAN": [1.96, 1.9]}, "top_over_the_lowest_form_eV": {"r²SCAN": 1.96}}], "lowest_route_in_any_direction": {"hops_in_a_repeat": 6, "repeat_A": 4.26, "highest_hop": 2, "migration_barrier_eV": {"r²SCAN": 1.96, "PBEsol": 2.02, "RPBE": 1.83}}}, {"defect": "Li as an interstitial, or on a site beside an interstitial Ru atom", "searched": {"PET-MAD": {"starts": 35, "forms": 1, "paths": 8}, "r²SCAN": {"forms": 1, "paths": 1}}, "forms": [{"form": "A", "Li": {"neighbours_A": {"Ru": [2.07, 2.07, 2.07, 2.07, 2.07, 2.08]}, "next_atom_beyond_those_A": 3.3, "Voronoi_volume_A3": 8.9, "from_the_nearest_Ru_site_A": 1.89, "Bader_charge_e": 0.74}, "over_the_lowest_form_eV": {"r²SCAN": 0.0}}], "lowest_form_over_the_lowest_state_of_Li_here_eV": {"r²SCAN": 3.49, "PBEsol": 3.54, "RPBE": 3.48}, "main_hops": [{"hop": 1, "between_forms": ["A", "A"], "atoms_that_move_A": [["Li", 2.13]], "Li_at_the_top": {"neighbours_A": {"Ru": [1.91, 1.91, 1.92]}, "next_atom_beyond_those_A": 2.62, "Voronoi_volume_A3": 9.8, "Bader_charge_e": 0.76}, "top_over_its_two_ends_eV": {"r²SCAN": [0.9, 0.9]}, "top_over_the_lowest_form_eV": {"r²SCAN": 0.9}}], "lowest_route_in_any_direction": {"hops_in_a_repeat": 2, "repeat_A": 4.26, "highest_hop": 1, "migration_barrier_eV": {"r²SCAN": 0.9, "PBEsol": 0.92, "RPBE": 0.85}}}], "at_the_boundary": [{"defect": "Li on a site", "searched": {"PET-MAD": {"starts": 35, "forms": 19}, "r²SCAN": {"forms": 1}}, "forms": [{"form": "A", "Li": {"height_A": 0.66, "neighbours_A": {"Ru": [2.68, 2.76, 2.76, 2.87, 2.87, 2.88, 2.88, 2.94, 2.94, 2.97, 2.98, 3.25, 3.32, 3.37, 3.46, 3.52, 3.52]}, "next_atom_beyond_those_A": 4.27, "Voronoi_volume_A3": 17.1, "from_the_nearest_Ru_site_A": 0.35, "Bader_charge_e": 0.86}, "over_the_lowest_form_eV": {"r²SCAN": 0.0}}], "lowest_form_over_the_lowest_state_of_Li_here_eV": {"r²SCAN": 0.0, "PBEsol": 0.0, "RPBE": 0.0}}, {"defect": "Li in place of Ru, with one Ru vacancy", "searched": {"PET-MAD": {"starts": 292, "forms": 272, "paths": 709}, "r²SCAN": {"forms": 31, "paths": 22, "further_tops_looked_at": 18}}, "forms": [{"form": "A", "Li": {"height_A": 0.7, "neighbours_A": {"Ru": [2.3, 2.35, 2.45, 2.54, 2.54, 2.57, 2.57, 2.63, 2.74]}, "next_atom_beyond_those_A": 3.19, "Voronoi_volume_A3": 12.9, "from_the_nearest_Ru_site_A": 0.16, "Bader_charge_e": 0.81}, "emptiest_Ru_site_before_it_was_emptied": {"height_A": 0.61, "neighbours_A": {"Ru": [2.38, 2.41, 2.55, 2.62, 2.62, 2.65, 2.65, 2.69, 2.91, 3.07, 3.07]}, "next_atom_beyond_those_A": 3.51, "Voronoi_volume_A3": 14.0}, "nearest_atom_to_that_site_now_A": 2.08, "Li_to_that_A": 4.26, "over_the_lowest_form_eV": {"r²SCAN": 0.0}}, {"form": "B", "Li": {"height_A": 1.89, "neighbours_A": {"Ru": [2.3, 2.37, 2.46, 2.54, 2.54, 2.58, 2.59, 2.62, 2.78]}, "next_atom_beyond_those_A": 3.13, "Voronoi_volume_A3": 12.9, "from_the_nearest_Ru_site_A": 0.12, "Bader_charge_e": 0.81}, "emptiest_Ru_site_before_it_was_emptied": {"height_A": 1.77, "neighbours_A": {"Ru": [2.38, 2.56, 2.58, 2.58, 2.59, 2.6, 2.66, 2.66, 2.75, 2.75, 2.88]}, "next_atom_beyond_those_A": 3.57, "Voronoi_volume_A3": 13.3}, "nearest_atom_to_that_site_now_A": 2.05, "Li_to_that_A": 4.26, "over_the_lowest_form_eV": {"r²SCAN": 0.18}}, {"form": "C", "Li": {"height_A": 1.19, "neighbours_A": {"Ru": [2.59, 2.59, 2.59, 2.75, 2.75, 2.76, 2.91, 2.91, 2.99, 3.06, 3.1]}, "next_atom_beyond_those_A": 3.79, "Voronoi_volume_A3": 17.0, "from_the_nearest_Ru_site_A": 0.6, "Bader_charge_e": 0.85}, "emptiest_Ru_site_before_it_was_emptied": {"height_A": 0.61, "neighbours_A": {"Ru": [2.38, 2.41, 2.55, 2.62, 2.62, 2.65, 2.65, 2.69, 2.91, 3.07, 3.07]}, "next_atom_beyond_those_A": 3.51, "Voronoi_volume_A3": 14.0}, "nearest_atom_to_that_site_now_A": 1.81, "Li_to_that_A": 1.81, "over_the_lowest_form_eV": {"r²SCAN": 0.88}}, {"form": "D", "Li": {"height_A": 3.19, "neighbours_A": {"Ru": [2.45, 2.57, 2.57, 2.58, 2.59, 2.62, 2.64, 2.69, 2.7, 2.94]}, "next_atom_beyond_those_A": 3.58, "Voronoi_volume_A3": 14.5, "from_the_nearest_Ru_site_A": 0.12, "Bader_charge_e": 0.83}, "emptiest_Ru_site_before_it_was_emptied": {"height_A": 1.77, "neighbours_A": {"Ru": [2.38, 2.56, 2.58, 2.58, 2.59, 2.6, 2.66, 2.66, 2.75, 2.75, 2.88]}, "next_atom_beyond_those_A": 3.57, "Voronoi_volume_A3": 13.3}, "nearest_atom_to_that_site_now_A": 2.06, "Li_to_that_A": 2.61, "over_the_lowest_form_eV": {"r²SCAN": 1.04}}, {"form": "E", "Li": {"height_A": 2.13, "neighbours_A": {"Ru": [2.52, 2.63, 2.64, 2.64, 2.76, 2.76, 2.82, 2.85, 2.88, 2.89, 2.93, 3.09]}, "next_atom_beyond_those_A": 3.83, "Voronoi_volume_A3": 15.0, "from_the_nearest_Ru_site_A": 0.21, "Bader_charge_e": 0.84}, "emptiest_Ru_site_before_it_was_emptied": {"height_A": 0.61, "neighbours_A": {"Ru": [2.38, 2.41, 2.55, 2.62, 2.62, 2.65, 2.65, 2.69, 2.91, 3.07, 3.07]}, "next_atom_beyond_those_A": 3.51, "Voronoi_volume_A3": 14.0}, "nearest_atom_to_that_site_now_A": 2.1, "Li_to_that_A": 3.69, "over_the_lowest_form_eV": {"r²SCAN": 1.37}}, {"form": "F", "Li": {"height_A": 2.07, "neighbours_A": {"Ru": [2.59, 2.62, 2.67, 2.7, 2.7, 2.7, 2.72, 2.72, 2.74, 2.77, 2.82]}, "next_atom_beyond_those_A": 3.36, "Voronoi_volume_A3": 15.1, "from_the_nearest_Ru_site_A": 0.13, "Bader_charge_e": 0.84}, "emptiest_Ru_site_before_it_was_emptied": {"height_A": 1.97, "neighbours_A": {"Ru": [2.56, 2.6, 2.62, 2.62, 2.63, 2.63, 2.63, 2.65, 2.65, 2.65, 2.9]}, "next_atom_beyond_those_A": 3.69, "Voronoi_volume_A3": 13.7}, "nearest_atom_to_that_site_now_A": 2.37, "Li_to_that_A": 2.52, "over_the_lowest_form_eV": {"r²SCAN": 1.94}}, {"form": "G", "Li": {"height_A": 1.48, "neighbours_A": {"Ru": [2.54, 2.6, 2.63, 2.66, 2.7, 2.73, 2.74, 2.76, 2.78, 2.81, 2.86]}, "next_atom_beyond_those_A": 3.24, "Voronoi_volume_A3": 14.6, "from_the_nearest_Ru_site_A": 0.34, "Bader_charge_e": 0.84}, "emptiest_Ru_site_before_it_was_emptied": {"height_A": 1.97, "neighbours_A": {"Ru": [2.56, 2.6, 2.62, 2.62, 2.63, 2.63, 2.63, 2.65, 2.65, 2.65, 2.9]}, "next_atom_beyond_those_A": 3.69, "Voronoi_volume_A3": 13.7}, "nearest_atom_to_that_site_now_A": 1.68, "Li_to_that_A": 4.15, "host_atoms_well_off_their_sites": 2, "over_the_lowest_form_eV": {"r²SCAN": 1.95}}, {"form": "H", "Li": {"height_A": 1.78, "neighbours_A": {"Ru": [2.59, 2.59, 2.59, 2.81, 2.84, 2.84, 2.97, 3.0, 3.0]}, "next_atom_beyond_those_A": 3.27, "Voronoi_volume_A3": 17.7, "from_the_nearest_Ru_site_A": 0.56, "Bader_charge_e": 0.85}, "emptiest_Ru_site_before_it_was_emptied": {"height_A": 0.59, "neighbours_A": {"Ru": [2.64, 2.64, 2.64, 2.64, 2.65, 2.66, 2.66, 2.7, 2.71, 2.76, 2.88, 2.91]}, "next_atom_beyond_those_A": 3.68, "Voronoi_volume_A3": 14.0}, "nearest_atom_to_that_site_now_A": 2.24, "Li_to_that_A": 2.24, "over_the_lowest_form_eV": {"r²SCAN": 2.13}}, {"form": "I", "Li": {"height_A": 1.99, "neighbours_A": {"Ru": [2.46, 2.55, 2.6, 2.61, 2.62, 2.64, 2.71, 2.72, 2.78, 2.8]}, "next_atom_beyond_those_A": 3.59, "Voronoi_volume_A3": 15.0, "from_the_nearest_Ru_site_A": 0.13, "Bader_charge_e": 0.83}, "emptiest_Ru_site_before_it_was_emptied": {"height_A": 2.08, "neighbours_A": {"Ru": [2.64, 2.64, 2.65, 2.65, 2.67, 2.69, 2.71, 2.71, 2.71, 2.74, 2.77, 2.79]}, "next_atom_beyond_those_A": 3.6, "Voronoi_volume_A3": 13.9}, "nearest_atom_to_that_site_now_A": 2.54, "Li_to_that_A": 2.54, "over_the_lowest_form_eV": {"r²SCAN": 2.13}}], "lowest_form_over_the_lowest_state_of_Li_here_eV": {"r²SCAN": 0.89, "PBEsol": 0.87, "RPBE": 0.89}, "main_hops": [{"hop": 1, "between_forms": ["D", "B"], "atoms_that_move_A": [["Li", 2.54], ["Ru", 2.46]], "Li_at_the_top": {"height_A": 1.97, "neighbours_A": {"Ru": [2.34, 2.4, 2.41, 2.46, 2.57, 2.66, 2.84, 2.9, 2.93]}, "next_atom_beyond_those_A": 2.99, "Voronoi_volume_A3": 13.9, "Bader_charge_e": 0.82}, "top_over_its_two_ends_eV": {"r²SCAN": [0.5, 1.35]}, "top_over_the_lowest_form_eV": {"r²SCAN": 1.54}}, {"hop": 2, "between_forms": ["G", "C"], "atoms_that_move_A": [["Ru", 1.62], ["Ru", 0.82]], "Ru_at_the_top": {"height_A": 1.2, "neighbours_A": {"Ru": [2.36, 2.41, 2.56, 2.57, 2.63, 2.68, 2.84], "Li": [2.84]}, "next_atom_beyond_those_A": 3.34, "Voronoi_volume_A3": 15.7, "Bader_charge_e": -0.03}, "top_over_its_two_ends_eV": {"r²SCAN": [0.06, 1.12]}, "top_over_the_lowest_form_eV": {"r²SCAN": 2.01}}, {"hop": 3, "between_forms": ["G", "one that isn't listed"], "atoms_that_move_A": [["Ru", 1.81], ["Ru", 1.07]], "Ru_at_the_top": {"height_A": 0.98, "neighbours_A": {"Ru": [2.39, 2.4, 2.57, 2.65, 2.7, 2.72, 2.72, 2.72]}, "next_atom_beyond_those_A": 3.15, "Voronoi_volume_A3": 15.7, "Bader_charge_e": 0.01}, "top_over_the_lowest_form_eV": {"r²SCAN": 2.01}}, {"hop": 4, "between_forms": ["I", "F"], "atoms_that_move_A": [["Li", 2.41]], "Li_at_the_top": {"height_A": 1.98, "neighbours_A": {"Ru": [2.36, 2.45, 2.47, 2.52, 2.59]}, "next_atom_beyond_those_A": 2.94, "Voronoi_volume_A3": 16.7, "Bader_charge_e": 0.84}, "top_over_its_two_ends_eV": {"r²SCAN": [0.32, 0.5]}, "top_over_the_lowest_form_eV": {"r²SCAN": 2.45}}, {"hop": 5, "between_forms": ["H", "E"], "atoms_that_move_A": [["Ru", 2.77], ["Ru", 2.36]], "Ru_at_the_top": {"height_A": 0.13, "neighbours_A": {"Ru": [2.39, 2.45, 2.45, 2.63, 2.82, 2.82], "Li": [2.58]}, "next_atom_beyond_those_A": 3.13, "Voronoi_volume_A3": 16.2, "Bader_charge_e": -0.06}, "top_over_its_two_ends_eV": {"r²SCAN": [0.68, 1.44]}, "top_over_the_lowest_form_eV": {"r²SCAN": 2.81}}], "lowest_route_along_[0001]": {"hops_in_a_repeat": 10, "repeat_A": {"[0001]": 4.26, "[4-510]": 0.0}, "highest_hop": 3, "migration_barrier_eV": {"r²SCAN": 2.01, "PBEsol": 2.13, "RPBE": 1.85}}, "lowest_route_along_[4-510]": {"hops_in_a_repeat": 19, "repeat_A": {"[0001]": 0.0, "[4-510]": 7.15}, "highest_hop": 5, "migration_barrier_eV": {"r²SCAN": 2.81, "PBEsol": 3.0, "RPBE": 2.58}}}, {"defect": "Li as an interstitial, or on a site beside an interstitial Ru atom", "searched": {"PET-MAD": {"starts": 195, "forms": 81, "paths": 872}, "r²SCAN": {"forms": 16, "paths": 8, "further_tops_looked_at": 23}}, "forms": [{"form": "A", "Li": {"height_A": 0.75, "neighbours_A": {"Ru": [2.15, 2.21, 2.34, 2.48, 2.48, 2.53, 2.53, 2.61, 2.63]}, "next_atom_beyond_those_A": 3.33, "Voronoi_volume_A3": 11.3, "from_the_nearest_Ru_site_A": 1.77, "Bader_charge_e": 0.79}, "over_the_lowest_form_eV": {"r²SCAN": 0.0}}, {"form": "B", "Li": {"height_A": 1.93, "neighbours_A": {"Ru": [2.15, 2.21, 2.34, 2.48, 2.48, 2.53, 2.53, 2.61, 2.66]}, "next_atom_beyond_those_A": 3.33, "Voronoi_volume_A3": 11.4, "from_the_nearest_Ru_site_A": 0.97, "Bader_charge_e": 0.79}, "Ru_atom_farthest_off_a_site": {"height_A": 0.21, "neighbours_A": {"Li": [2.15], "Ru": [2.59, 2.6, 2.6, 2.61, 2.64, 2.67, 2.67, 2.7]}, "next_atom_beyond_those_A": 3.3, "Voronoi_volume_A3": 14.0, "from_the_nearest_Ru_site_A": 1.21}, "Li_to_that_A": 2.15, "host_atoms_well_off_their_sites": 2, "over_the_lowest_form_eV": {"r²SCAN": 0.03}}, {"form": "C", "Li": {"height_A": 0.6, "neighbours_A": {"Ru": [2.15, 2.15, 2.22]}, "next_atom_beyond_those_A": 2.46, "Voronoi_volume_A3": 12.0, "from_the_nearest_Ru_site_A": 1.7, "Bader_charge_e": 0.79}, "over_the_lowest_form_eV": {"r²SCAN": 0.84}}, {"form": "D", "Li": {"height_A": 1.33, "neighbours_A": {"Ru": [2.15, 2.38, 2.39, 2.45, 2.45, 2.49, 2.76, 2.8, 2.8, 2.94, 2.94]}, "next_atom_beyond_those_A": 3.54, "Voronoi_volume_A3": 12.1, "from_the_nearest_Ru_site_A": 0.75, "Bader_charge_e": 0.81}, "Ru_atom_farthest_off_a_site": {"height_A": 0.16, "neighbours_A": {"Li": [2.15], "Ru": [2.15]}, "next_atom_beyond_those_A": 2.52, "Voronoi_volume_A3": 13.8, "from_the_nearest_Ru_site_A": 1.42}, "Li_to_that_A": 2.15, "host_atoms_well_off_their_sites": 1, "over_the_lowest_form_eV": {"r²SCAN": 1.82}}, {"form": "E", "Li": {"height_A": 0.71, "neighbours_A": {"Ru": [2.06, 2.24, 2.35, 2.37, 2.38]}, "next_atom_beyond_those_A": 2.67, "Voronoi_volume_A3": 11.9, "from_the_nearest_Ru_site_A": 0.85, "Bader_charge_e": 0.8}, "Ru_atom_farthest_off_a_site": {"height_A": 0.53, "neighbours_A": {"Li": [2.06], "Ru": [2.29, 2.31, 2.62, 2.62, 2.72, 2.72, 2.73, 2.73]}, "next_atom_beyond_those_A": 3.12, "Voronoi_volume_A3": 12.4, "from_the_nearest_Ru_site_A": 1.21}, "Li_to_that_A": 2.06, "host_atoms_well_off_their_sites": 1, "over_the_lowest_form_eV": {"r²SCAN": 2.59}}], "lowest_form_over_the_lowest_state_of_Li_here_eV": {"r²SCAN": 0.82, "PBEsol": 0.71, "RPBE": 0.84}, "main_hops": [{"hop": 1, "between_forms": ["A", "C"], "atoms_that_move_A": [["Li", 3.2]], "Li_at_the_top": {"height_A": 0.05, "neighbours_A": {"Ru": [2.06, 2.11]}, "next_atom_beyond_those_A": 2.36, "Voronoi_volume_A3": 13.2, "Bader_charge_e": 0.8}, "top_over_its_two_ends_eV": {"r²SCAN": [1.09, 0.25]}, "top_over_the_lowest_form_eV": {"r²SCAN": 1.09}}, {"hop": 2, "between_forms": ["E", "D"], "atoms_that_move_A": [["Li", 3.11], ["Ru", 1.49], ["Ru", 1.04]], "Li_at_the_top": {"height_A": 0.7, "neighbours_A": {"Ru": [2.03, 2.08, 2.11, 2.17, 2.19, 2.26]}, "next_atom_beyond_those_A": 3.13, "Voronoi_volume_A3": 9.8, "Bader_charge_e": 0.76}, "top_over_its_two_ends_eV": {"r²SCAN": [0.81, 1.58]}, "top_over_the_lowest_form_eV": {"r²SCAN": 3.4}}], "lowest_route_along_[0001]": {"hops_in_a_repeat": 3, "repeat_A": {"[0001]": 4.26, "[4-510]": 0.0}, "highest_hop": 1, "migration_barrier_eV": {"r²SCAN": 1.09, "PBEsol": 1.18, "RPBE": 1.02}}, "lowest_route_along_[4-510]": {"hops_in_a_repeat": 7, "repeat_A": {"[0001]": 4.26, "[4-510]": 7.15}, "highest_hop": 2, "migration_barrier_eV": {"r²SCAN": 3.4, "PBEsol": 3.57, "RPBE": 3.28}}}], "result": {"in the perfect crystal": {"carried_in_r²SCAN_by": "Li as an interstitial, or on a site beside an interstitial Ru atom", "activation_energy_eV": {"r²SCAN": 4.4, "PBEsol": 4.46, "RPBE": 4.32}}, "along [0001]": {"carried_in_r²SCAN_by": "Li as an interstitial, or on a site beside an interstitial Ru atom", "activation_energy_eV": {"r²SCAN": 1.92, "PBEsol": 1.89, "RPBE": 1.86}}, "along [4-510]": {"carried_in_r²SCAN_by": "Li in place of Ru, with one Ru vacancy", "activation_energy_eV": {"r²SCAN": 3.7, "PBEsol": 3.88, "RPBE": 3.47}}, "easiest_direction_less_the_perfect_crystal_eV": {"r²SCAN": -2.48, "PBEsol": -2.57, "RPBE": -2.46}, "with_the_segregation_energy_counted": {"about": "That difference plus the segregation energy is the change in the activation energy of the flux of Li, while it's dilute and in equilibrium with the perfect crystal. A strongly bound one soon fills its sites, and then gains less.", "easiest_direction_less_the_perfect_crystal_eV": {"r²SCAN": -3.73, "PBEsol": -3.79, "RPBE": -3.62}, "agreement": "The methods agree on the sign. In r²SCAN, PBEsol and RPBE that flux has a lower activation energy along the boundary. They span 0.17 eV, or 4% of the largest."}, "log10_rates": {"about": "The common logarithm of (kT/h) exp(−E/kT), per second, with that activation energy as E. The prefactor is assumed, and entropies and correlation are left out, so it may be off by a few powers of ten.", "at_100_C": {"easiest direction": {"r²SCAN": -13.0, "PBEsol": -12.6, "RPBE": -12.2, "spread": 0.8}, "perfect crystal": {"r²SCAN": -46.5, "PBEsol": -47.3, "RPBE": -45.5, "spread": 1.8}}, "at_400_C": {"easiest direction": {"r²SCAN": -1.2, "PBEsol": -1.0, "RPBE": -0.8, "spread": 0.4}, "perfect crystal": {"r²SCAN": -19.8, "PBEsol": -20.2, "RPBE": -19.2, "spread": 1.0}}}}, "structures": {"of": "Li as an interstitial, or on a site beside an interstitial Ru atom, at the boundary, relaxed in r²SCAN", "cell_A": [[4.2623, 7.1544, 0.0], [-4.2623, 7.1544, 0.0], [0.0, 0.0, 24.4834]], "boundary_at_z_A": 12.24, "symbols": "Ru Ru Ru Ru Ru Ru Ru Ru Ru Ru Ru Ru Ru Ru Ru Ru Ru Ru Ru Ru Ru Ru Ru Ru Ru Ru Ru Ru Ru Ru Ru Ru Ru Ru Ru Ru Ru Ru Ru Ru Ru Ru Ru Ru Ru Ru Ru Ru Ru Ru Ru Ru Ru Ru Ru Ru Ru Ru Ru Ru Ru Ru Ru Ru Ru Ru Ru Ru Ru Ru Ru Ru Ru Ru Ru Ru Ru Ru Ru Ru Ru Ru Ru Ru Ru Ru Ru Ru Ru Ru Ru Ru Ru Ru Ru Ru Ru Ru Ru Ru Ru Ru Ru Ru Ru Ru Ru Ru Li", "lowest_form_A": [[1.07, 2.71, 0.56], [3.2, 4.31, 0.59], [1.07, 0.13, 0.99], [3.2, 1.68, 1.77], [1.07, 2.33, 22.51], [3.2, 6.45, 23.43], [1.07, 4.99, 23.68], [3.2, 1.66, 23.88], [1.07, 9.87, 0.56], [3.2, 11.46, 0.59], [1.07, 7.28, 0.99], [3.2, 8.84, 1.77], [1.07, 9.48, 22.51], [3.2, 13.6, 23.43], [1.07, 12.14, 23.68], [3.2, 8.81, 23.88], [1.07, 4.81, 2.06], [3.2, 6.3, 2.33], [1.06, 2.23, 3.12], [3.2, 3.78, 3.29], [1.07, 6.84, 3.82], [3.2, 1.2, 4.27], [1.06, 4.29, 4.76], [3.2, 5.83, 5.01], [1.06, 1.72, 5.71], [3.2, 3.25, 5.96], [1.07, 6.33, 6.5], [3.2, 0.71, 6.86], [1.07, 3.78, 7.42], [3.2, 5.32, 7.65], [1.05, 1.23, 8.36], [3.2, 2.74, 8.65], [1.06, 5.82, 9.09], [3.2, 0.21, 9.38], [1.07, 3.24, 10.13], [3.2, 4.78, 10.24], [3.2, 2.19, 11.39], [1.13, 5.47, 11.63], [3.2, 4.42, 12.82], [1.07, 2.83, 12.83], [3.2, 7.01, 13.27], [1.08, 5.46, 14.03], [3.2, 2.35, 14.35], [1.04, 0.86, 14.66], [3.2, 4.93, 15.39], [1.06, 3.39, 15.57], [3.2, 0.34, 16.18], [1.07, 5.96, 16.55], [3.2, 2.87, 17.05], [1.06, 1.33, 17.31], [3.2, 5.44, 18.01], [1.06, 3.9, 18.25], [3.2, 0.82, 18.8], [1.07, 6.45, 19.19], [3.2, 3.38, 19.71], [1.06, 1.85, 19.93], [3.2, 5.92, 20.66], [1.06, 4.39, 20.93], [3.2, 1.32, 21.36], [1.07, 6.96, 21.81], [3.2, 3.9, 22.41], [1.07, 11.97, 2.06], [3.2, 13.45, 2.33], [1.07, 9.38, 3.12], [3.2, 10.94, 3.29], [1.06, 14.0, 3.82], [3.2, 8.35, 4.27], [1.07, 11.44, 4.76], [3.2, 12.98, 5.01], [1.07, 8.88, 5.71], [3.2, 10.4, 5.96], [1.06, 13.49, 6.5], [3.2, 7.85, 6.89], [1.06, 10.93, 7.42], [3.2, 12.46, 7.65], [1.08, 8.38, 8.36], [3.2, 9.89, 8.64], [1.07, 12.97, 9.09], [3.2, 7.33, 9.52], [1.06, 10.39, 10.13], [3.2, 11.9, 10.23], [1.11, 7.86, 11.15], [3.2, 9.36, 11.41], [1.0, 12.62, 11.62], [3.2, 11.62, 12.8], [1.06, 9.99, 12.83], [3.2, 14.16, 13.62], [1.06, 12.61, 14.03], [3.2, 9.51, 14.33], [1.09, 8.02, 14.66], [3.2, 12.09, 15.38], [1.07, 10.54, 15.57], [3.2, 7.47, 16.12], [1.06, 13.11, 16.55], [3.2, 10.02, 17.04], [1.07, 8.49, 17.31], [3.2, 12.59, 18.0], [1.07, 11.06, 18.25], [3.2, 7.97, 18.78], [1.07, 13.6, 19.19], [3.2, 10.53, 19.71], [1.07, 9.0, 19.93], [3.2, 13.07, 20.66], [1.07, 11.54, 20.93], [3.2, 8.47, 21.36], [1.07, 14.12, 21.81], [3.2, 11.06, 22.41], [1.02, 0.7, 11.15], [3.2, -0.44, 11.49]], "top_of_the_easiest_route_A": [[1.07, 2.71, 0.56], [3.2, 4.31, 0.59], [1.07, 0.13, 0.99], [3.2, 1.68, 1.77], [1.07, 2.33, 22.51], [3.2, 6.45, 23.43], [1.07, 4.99, 23.68], [3.2, 1.66, 23.88], [1.07, 9.87, 0.56], [3.2, 11.46, 0.59], [1.07, 7.28, 0.99], [3.2, 8.84, 1.77], [1.07, 9.48, 22.51], [3.2, 13.6, 23.43], [1.07, 12.14, 23.68], [3.2, 8.81, 23.88], [1.05, 4.82, 2.05], [3.18, 6.31, 2.32], [1.05, 2.25, 3.11], [3.17, 3.8, 3.28], [1.04, 6.86, 3.81], [3.17, 1.23, 4.27], [1.03, 4.32, 4.75], [3.16, 5.86, 5.01], [1.02, 1.76, 5.69], [3.15, 3.29, 5.94], [1.01, 6.38, 6.49], [3.15, 0.75, 6.88], [1.01, 3.82, 7.41], [3.14, 5.36, 7.64], [1.01, 1.28, 8.32], [3.13, 2.82, 8.64], [1.0, 5.86, 9.09], [3.13, 0.24, 9.5], [1.0, 3.32, 10.11], [3.14, 4.86, 10.24], [3.2, 2.36, 11.26], [1.02, 5.55, 11.66], [3.22, 4.42, 12.81], [1.08, 2.81, 12.81], [3.3, 6.98, 13.29], [1.22, 5.33, 14.06], [3.24, 2.26, 14.32], [1.1, 0.81, 14.67], [3.28, 4.86, 15.42], [1.12, 3.31, 15.58], [3.25, 0.29, 16.19], [1.14, 5.92, 16.55], [3.26, 2.82, 17.05], [1.12, 1.28, 17.33], [3.25, 5.41, 18.01], [1.11, 3.87, 18.25], [3.24, 0.79, 18.82], [1.1, 6.42, 19.19], [3.23, 3.35, 19.71], [1.1, 1.82, 19.94], [3.22, 5.9, 20.66], [1.09, 4.37, 20.93], [3.22, 1.31, 21.37], [1.09, 6.95, 21.81], [3.21, 3.9, 22.41], [1.05, 11.98, 2.05], [3.18, 13.46, 2.32], [1.05, 9.41, 3.12], [3.17, 10.95, 3.28], [1.04, 14.02, 3.81], [3.16, 8.38, 4.26], [1.03, 11.47, 4.75], [3.16, 13.01, 5.01], [1.02, 8.91, 5.71], [3.16, 10.44, 5.95], [1.02, 13.53, 6.49], [3.14, 7.9, 6.87], [1.01, 10.97, 7.4], [3.14, 12.51, 7.65], [1.0, 8.44, 8.35], [3.13, 9.97, 8.64], [1.02, 13.04, 9.08], [3.06, 7.37, 9.44], [1.04, 10.49, 10.09], [3.15, 12.03, 10.27], [0.98, 7.88, 11.12], [3.11, 9.42, 11.35], [0.97, 12.68, 11.62], [3.19, 11.61, 12.81], [1.06, 9.99, 12.84], [3.54, 13.97, 13.73], [1.11, 12.59, 14.03], [3.26, 9.49, 14.32], [1.2, 8.0, 14.69], [3.26, 12.02, 15.4], [1.12, 10.49, 15.57], [3.26, 7.43, 16.14], [1.13, 13.08, 16.55], [3.25, 9.97, 17.06], [1.13, 8.44, 17.33], [3.25, 12.56, 18.01], [1.11, 11.02, 18.26], [3.24, 7.94, 18.8], [1.11, 13.58, 19.19], [3.23, 10.5, 19.71], [1.1, 8.98, 19.94], [3.22, 13.05, 20.66], [1.09, 11.53, 20.93], [3.22, 8.46, 21.37], [1.09, 14.1, 21.81], [3.21, 11.05, 22.41], [0.76, 0.74, 10.86], [2.28, 0.45, 12.29]]}, "run_times": ["search for forms and paths on the learned potential PET-MAD, 38 runs (95 to 109 atoms): 2 to 461 s each on 8 vCPUs (AMD EPYC, AMD EPYC 9755, Intel Xeon).", "search for forms and paths on the learned potential PET-MAD, 3 runs (107 to 109 atoms): 37 to 3,145 s each on 16 vCPUs (AMD EPYC 9755, Intel Xeon).", "force constants on the learned potential PET-MAD, from which DFT's optimiser starts, 25 runs (107 to 109 atoms): 31 to 204 s each on 8 vCPUs (AMD EPYC, AMD EPYC 9755, Intel Xeon).", "r²SCAN relaxations of forms, paths and saddles in the DFT code, 37 runs (107 to 109 atoms): 11 to 224 s each on one H100.", "r²SCAN single point, with a search for lower electronic states, in the DFT code, 22 runs (107 to 109 atoms): 35 to 45 s each on one H100.", "PBEsol stresses of the perfect crystal, for its lattice, in the DFT code (2 atoms): 13 s on 16 vCPUs (AMD EPYC).", "PBEsol single point, with a search for lower electronic states, in the DFT code, 17 runs (95 to 109 atoms): 238 to 739 s each on 8 vCPUs (AMD EPYC, AMD EPYC 9755, Intel Xeon).", "RPBE stresses of the perfect crystal, for its lattice, in the DFT code (2 atoms): 13 s on 16 vCPUs (AMD EPYC).", "RPBE single point, with a search for lower electronic states, in the DFT code, 17 runs (95 to 109 atoms): 251 to 842 s each on 8 vCPUs (AMD EPYC, AMD EPYC 9755, Intel Xeon).", "r²SCAN single point, with a search for lower electronic states, in the DFT code (108 atoms): 37 s on one H200.", "r²SCAN relaxations of forms, paths and saddles in the DFT code, 12 runs (95 to 97 atoms): 224 to 643 s each on 8 vCPUs (AMD EPYC 9755).", "r²SCAN single point, with a search for lower electronic states, in the DFT code, 9 runs (95 to 97 atoms): 676 to 1,636 s each on 8 vCPUs (AMD EPYC, AMD EPYC 9755)."]}